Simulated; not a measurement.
{"formula": "Zr4RuIr3", "space_group": "I4/mmm", "property": "electric field gradients and quadrupole couplings", "method": {"name": "r²SCAN", "program": "dft", "known_error": "These runs use's own PAW data, which differ from the ground state's."}, "notes": ["The gradients are for atoms at rest. Vzz is the tensor's principal value of largest size. A coupling is the size of eQVzz/h, for the isotope's tabulated quadrupole moment Q (Stone, IAEA, INDC(NDS)-0833, 2021). A site's number counts its element's sites in the structure's order.", "Spin–orbit coupling is left out, which can move the gradients at and beside Ir. In our tests it moved some heavy elements' by next to nothing, and Bi's in Bi₂Se₃ by over half."], "caution": "Some of these results are doubtful; see the notes after them.", "structure": {"cell": {"a": 4.551, "c": 13.764}, "sites": [["Zr", "8g", 0, 0.5, 0.1244], ["Ru", "2a", 0, 0, 0], ["Ir", "2b", 0, 0, 0.5], ["Ir", "4e", 0, 0, 0.2353]], "relaxed_in": "r²SCAN", "starting_structure": "a calculated one from the Alexandria database"}, "values": {"sites": {"Zr": {"Vzz_1e21_V_per_m2": 3.68, "asymmetry": 0.65, "isotope": "91Zr", "quadrupole_coupling_size_MHz": 15.6, "highest_NQR_line_MHz": 4.39}, "Ru": {"Vzz_1e21_V_per_m2": 1.14, "asymmetry": 0.0, "isotope": "101Ru", "quadrupole_coupling_size_MHz": 12.7, "highest_NQR_line_MHz": 3.8}, "Ir1": {"Vzz_1e21_V_per_m2": 8.9, "asymmetry": 0.0, "Vzz_axis": "along c", "isotope": "191Ir", "quadrupole_coupling_size_MHz": 176, "highest_NQR_line_MHz": 87.8}, "Ir2": {"Vzz_1e21_V_per_m2": -8.52, "asymmetry": 0.0, "Vzz_axis": "along c", "isotope": "191Ir", "quadrupole_coupling_size_MHz": 168, "highest_NQR_line_MHz": 84.1}}}, "ground_state": {"method": "r²SCAN", "program": "dft", "energy_above_hull_meV_per_atom": 82, "magnetic_order": "none"}, "notes_on_the_results": {"notes": ["By Löwdin's projections in the DFT code, Ir1's d orbitals hold 8.01 electrons, and dxy + dx²−y² − (dxz + dyz)/2 − dz² is −0.13, with z along the axis of Vzz; Ir2's d orbitals hold 8.01 electrons, and dxy + dx²−y² − (dxz + dyz)/2 − dz² is −0.06, with z along the axis of Vzz. These counts move charge from anions to cations, so they compare only between sites with like neighbours, and to about 0.03 electron. A positive imbalance makes Vzz more positive, but uneven p orbitals, which aren't counted, often outweigh it.", "The gradient at Ir1 and Ir2 is less sure than the known error says.", "At Zr and Ru, a coarser mesh of k-points may change the gradient by up to a quarter, or by 0.04 × 10²¹ V/m² where it is small."]}, "run_times": {"this_property": ["r²SCAN single point with electric field gradients (8 atoms, 3,087 k-points): 29 s on 4 vCPUs (AMD EPYC).", "r²SCAN single point with electric field gradients on a coarser k-mesh as a check (8 atoms, 1,600 k-points): 39 s on 4 vCPUs (Intel Xeon).", "r²SCAN single point (8 atoms, 800 k-points): 29 s on 4 vCPUs (Intel Xeon).", "Together these used 6.5 vCPU-minutes."]}}